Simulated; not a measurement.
{"material": "amorphous As₂₈Ge₁₇Se₅₅", "family": "selector and phase-change alloys", "design": {"base": "Se", "second": "As", "second_percent": 28, "third": "Ge", "third_percent": 17, "fourth": null, "fourth_percent": 0}, "nominal_atomic_percent": {"As": 28.0, "Ge": 17.0, "Se": 55.0}, "method": "One cell of this glass, which learned potentials quenched from the melt and DFT then relaxed. One cell's values scatter about the glass's. The melts were cooled under a load, which was chosen to bring six trial glasses near their measured densities. So fast a quench leaves more disorder than a real glass has, and the composition may really crystallise or unmix. VASP then calculated the cells in r²SCAN+rVV10 at one k-point, without spin. A cell counts as relaxed if no force is over 0.15 eV/Å. A learned potential proposes how the ions follow a strain or a field, and directions in which it slides are pinned. That can leave one cell's modulus a fifth too high. The moduli are Voigt's averages, an upper bound. Neighbours are counted within 0.4 Å of the sum of their covalent radii but not across four-membered rings, and their means are over the atoms. The mean bond length averages each kind of bond's median. The formation energy is from the elements' crystals and molecules, whose runs had their own cutoff and k-meshes, with no correction. The electrons' responses are plain r²SCAN's. The spectrum is of independent electrons on a finer mesh, with the empty bands raised by HSE06's shift. Tauc's line is fitted where α is 100,000 to 400,000 per cm. The index is at 1550 nm, from that spectrum alone. The index leaves out the defects' absorption, below the Tauc gap or under 0.25 eV in r²SCAN. A nearly gapless cell's index can be a fifth from the others'.", "check_against_measurements": {"summary": "Against measurements on chalcogenide films and glasses, this method's mean error, and its root-mean-square error in a change, were: density 3% low and 4% (32 cases, and 1 with no value); Young's modulus 14% low and 20% (32 cases); index 7% high and 11% (18 cases); dielectric constant κ 4% high and 24% (8 cases, and 2 with no value); Tauc gap 22% low and 29% (27 cases). Over amorphous materials of all sorts, they were 1% high and 2% for 50 bond lengths, and 1% high and 13% for 53 coordination numbers. Between like materials the Tauc gap did no better than predicting no change. There were too few cases to judge dielectric constant κ. No formation energy or thermal conductivity was compared.", "properties": {"density": {"bar": "met", "least_change_taken_as_resolved": "10%"}, "Young's modulus": {"bar": "missed, with an error in a change of 20%, against a bar of 13% and 44% for predicting no change", "least_change_taken_as_resolved": "22%"}, "refractive index": {"bar": "missed, with an error in a change of 11%, against a bar of 3.5% and 22% for predicting no change", "least_change_taken_as_resolved": "13%"}, "mean bond length": {"bar": "missed, with an error in a change of 2.7% among films, against a bar of 2% and 22% for predicting no change", "least_change_taken_as_resolved": "4%"}, "mean coordination number": {"bar": "missed, with an error in a change of 13% (15% among films), against a bar of 10% and 69% for predicting no change", "least_change_taken_as_resolved": "17%"}}, "failed": {"Tauc gap, between like materials": "an error in a change of 29%, against a bar of 9% and 24% for predicting no change"}}, "atoms_in_the_cell": {"As": 28, "Ge": 17, "Se": 55}, "density_g_per_cm3": 4.252, "youngs_modulus_gpa": 13.952, "mean_coordination": 2.62, "mean_bond_length_angstrom": 2.41, "formation_energy_ev_per_atom": -0.113, "bulk_modulus_gpa": 11.52, "shear_modulus_gpa": 5.374, "failures": [], "structure_from_the_learned_potential": {"cubic_cell_side_angstrom": 14.309, "positions_angstrom": {"As": [[8.107, 8.845, 6.907], [1.269, 4.996, 1.091], [10.172, 3.157, 11.548], [10.129, 10.573, 2.438], [3.87, 0.691, 0.447], [6.792, 3.64, 9.996], [10.44, 10.441, 14.303], [12.75, 6.912, 7.928], [8.833, 4.786, 12.845], [7.777, 2.711, 12.065], [6.507, 1.483, 5.719], [8.183, 9.238, 9.409], [12.563, 5.709, 12.882], [8.359, 12.657, 8.895], [5.394, 12.739, 7.718], [3.63, 12.808, 1.759], [8.185, 7.229, 0.635], [12.389, 0.06, 2.075], [14.259, 1.605, 4.874], [12.067, 1.102, 5.867], [6.839, 5.126, 3.264], [9.378, 14.06, 11.977], [2.347, 8.353, 11.394], [6.944, 13.194, 0.123], [10.982, 14.066, 4.076], [9.255, 3.214, 0.466], [8.179, 7.216, 3.158], [0.579, 0.797, 8.827]], "Ge": [[1.18, 6.136, 5.992], [1.674, 8.995, 8.09], [1.994, 10.146, 0.723], [1.459, 4.067, 13.144], [11.579, 14.204, 9.416], [14.143, 12.843, 2.87], [10.355, 11.309, 8.274], [4.856, 1.638, 7.55], [1.887, 0.807, 11.705], [9.421, 5.91, 8.723], [0.805, 9.611, 4.582], [9.726, 3.343, 4.042], [3.383, 11.565, 5.191], [4.266, 6.288, 13.567], [4.014, 4.081, 5.153], [7.702, 10.3, 2.149], [13.676, 9.004, 14.128]], "Se": [[7.211, 9.31, 0.029], [7.98, 12.236, 11.218], [3.93, 3.818, 7.514], [1.134, 10.854, 6.64], [0.755, 13.396, 10.529], [0.996, 13.763, 4.717], [13.638, 2.001, 2.599], [0.646, 1.831, 13.428], [12.364, 12.515, 7.912], [8.689, 3.662, 8.473], [3.189, 9.846, 9.669], [2.967, 9.518, 3.735], [0.277, 5.389, 11.608], [2.572, 7.0, 0.751], [1.169, 10.14, 12.564], [3.746, 4.203, 12.477], [4.226, 11.101, 0.234], [13.358, 10.66, 3.387], [14.04, 8.46, 9.344], [6.482, 13.408, 5.658], [11.168, 2.323, 13.599], [6.882, 12.516, 2.432], [12.653, 11.288, 14.086], [6.584, 8.933, 3.706], [13.943, 7.563, 4.865], [9.73, 7.085, 6.706], [4.795, 2.122, 4.078], [10.189, 4.714, 2.124], [9.323, 13.55, 0.034], [11.605, 5.655, 9.637], [13.364, 5.738, 0.9], [7.981, 4.363, 5.239], [3.356, 14.084, 7.44], [9.379, 0.499, 8.733], [9.156, 1.125, 3.391], [10.82, 8.515, 1.432], [4.943, 10.572, 6.841], [1.297, 12.705, 0.931], [10.543, 9.478, 9.731], [14.236, 5.031, 7.648], [12.793, 1.909, 9.395], [2.049, 2.369, 9.919], [11.567, 13.181, 11.555], [5.936, 1.41, 9.659], [6.259, 5.591, 0.289], [1.804, 4.532, 4.396], [4.634, 8.187, 12.213], [6.214, 1.097, 0.744], [7.814, 6.997, 10.086], [9.585, 10.559, 6.139], [5.053, 6.111, 4.491], [12.196, 8.01, 12.403], [3.912, 14.191, 12.5], [11.502, 3.42, 5.585], [2.962, 7.318, 7.003]]}}, "structure_relaxed_by_dft": {"cubic_cell_side_angstrom": 14.418, "positions_angstrom": {"As": [[8.139, 9.019, 7.047], [1.266, 4.994, 1.088], [10.315, 3.251, 11.61], [10.189, 10.55, 2.579], [3.971, 0.76, 0.397], [6.859, 3.674, 10.043], [10.504, 10.587, 0.124], [12.787, 7.081, 7.944], [8.845, 4.811, 12.892], [7.935, 2.695, 12.058], [6.558, 1.444, 5.646], [8.264, 9.353, 9.58], [12.586, 5.762, 13.037], [8.515, 12.816, 9.044], [5.478, 12.798, 7.803], [3.666, 13.034, 1.761], [8.3, 7.31, 0.655], [12.476, 0.036, 2.033], [14.163, 1.585, 4.931], [11.986, 0.845, 5.852], [6.864, 5.103, 3.228], [9.581, 14.195, 12.141], [2.358, 8.396, 11.573], [7.088, 13.162, 0.137], [10.921, 14.062, 3.941], [9.256, 3.278, 0.443], [8.274, 7.172, 3.197], [0.737, 0.888, 8.832]], "Ge": [[1.134, 6.214, 5.924], [1.679, 8.996, 8.161], [2.029, 10.262, 0.732], [1.439, 4.14, 13.214], [11.819, 14.308, 9.546], [14.281, 12.986, 2.871], [10.493, 11.418, 8.428], [4.977, 1.66, 7.538], [1.945, 0.892, 11.802], [9.443, 6.022, 8.756], [0.809, 9.74, 4.603], [9.717, 3.254, 4.035], [3.339, 11.721, 5.333], [4.277, 6.36, 13.715], [4.042, 4.076, 5.132], [7.761, 10.343, 2.266], [13.823, 9.052, 14.242]], "Se": [[7.295, 9.385, 0.123], [8.194, 12.357, 11.381], [4.064, 3.84, 7.502], [1.116, 10.894, 6.729], [0.866, 13.599, 10.551], [1.07, 14.012, 4.644], [13.533, 2.058, 2.676], [0.701, 1.881, 13.553], [12.568, 12.529, 8.118], [8.774, 3.75, 8.557], [3.245, 9.752, 9.755], [2.956, 9.761, 3.716], [0.125, 5.368, 11.705], [2.49, 7.056, 0.701], [1.173, 10.23, 12.647], [3.708, 4.334, 12.516], [4.268, 11.289, 0.27], [13.453, 10.836, 3.479], [14.198, 8.439, 9.457], [6.519, 13.462, 5.705], [11.195, 2.379, 13.718], [7.001, 12.599, 2.486], [12.755, 11.352, 14.321], [6.703, 8.911, 3.809], [14.09, 7.662, 4.707], [9.614, 7.147, 6.692], [4.783, 2.096, 4.049], [10.226, 4.706, 2.175], [9.471, 13.604, 0.074], [11.655, 5.758, 9.619], [13.445, 5.663, 0.938], [7.993, 4.322, 5.241], [3.474, 14.201, 7.576], [9.603, 0.496, 8.898], [9.16, 1.08, 3.218], [10.834, 8.531, 1.426], [4.916, 10.652, 6.917], [1.328, 12.81, 0.932], [10.636, 9.576, 9.895], [14.161, 5.151, 7.498], [12.983, 1.927, 9.284], [2.15, 2.46, 10.025], [11.835, 13.404, 11.737], [6.134, 1.427, 9.603], [6.261, 5.647, 0.31], [1.77, 4.437, 4.496], [4.62, 8.363, 12.491], [6.341, 0.996, 0.635], [7.891, 7.094, 10.207], [9.681, 10.685, 6.287], [5.031, 6.108, 4.39], [12.282, 8.08, 12.561], [3.941, 14.321, 12.583], [11.322, 3.152, 5.758], [2.931, 7.375, 6.933]]}}, "run_times": ["melt and quench on a learned NEP in LAMMPS, and an anneal on PET-MAD-S 1.6, 6 runs (100 atoms): 1,103 to 1,151 s each on 4 vCPUs (AMD EPYC).", "r²SCAN+rVV10 relaxation in VASP, 6 runs (100 atoms): 628 to 1,268 s each on 16 vCPUs (AMD EPYC, Intel Xeon).", "r²SCAN response to a field in VASP, 4 runs (100 atoms): 1,209 to 2,329 s each on 16 vCPUs (AMD EPYC, Intel Xeon).", "r²SCAN+rVV10 force constants in VASP, 4 runs (100 atoms): 415 to 793 s each on 16 vCPUs (AMD EPYC, Intel Xeon).", "r²SCAN+rVV10 elastic constants in VASP, 6 runs (100 atoms): 778 to 972 s each on 16 vCPUs (AMD EPYC, Intel Xeon).", "HSE06 levels in VASP, 4 runs (100 atoms): 146 to 194 s each on 16 vCPUs (AMD EPYC, Intel Xeon).", "r²SCAN optical spectrum in VASP, 4 runs (100 atoms): 339 to 543 s each on 16 vCPUs (AMD EPYC, Intel Xeon)."]}